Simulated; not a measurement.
{"film": "Ru", "face": "Ru(0001)", "precursor": "[RuCl2(CO)3]2", "co_reactants": ["CH3OH"], "about": "A calculated cycle of thermal atomic layer deposition (ALD), in growth on one face of the film itself, so it says nothing of nucleation on another material. Its values are calculated, and use a measurement only where they say so. The precursor and the process may never have been tried, and volatility wasn't calculated. * marks an adsorbed species, (g) a gas and (s) a solid. Formulas show which atoms are joined, and no multiple bonds.", "caveat": "In rev-vdW-DF2's tests of this slab with Cl, CO and an adatom, a finer k-mesh than the energies' moved an energy of adsorption by up to 0.01 eV (0.5%), a wider cell (where the site was the same) by 0.01 eV (0.6%), and more held layers by 0.07 eV (3.3%), where the percentages are of those energies' mean size.", "series": ["Thermal ALD on Ru(0001) with CH3OH, in which the metal's precursor changes", "Thermal ALD on Ru(0001) from [RuCl2(CO)3]2, in which the co-reactant changes", "Thermal ALD from [RuCl2(CO)3]2 and CH3OH, in which the film or its face changes"], "conditions": "[RuCl2(CO)3]2 at 10 Pa for 2 s, then CH3OH at 100 Pa for 10 s, each followed by 5 s in vacuum. Single RuCl2(CO)3 units are in equilibrium with larger molecules, which are taken to land as such units with no barrier.", "method": {"slab": "The slab was cut from the crystal at rev-vdW-DF2's lattice (a = 2.711, c = 4.276 Å), and is 6.4 Å thick, with its lowest 50% of atoms held.", "dft": "Plane-wave PAW DFT in our DFT code. Each adsorbed fragment and each step was calculated alone on a slab about 11 to 14 Å wide. Learned potentials proposed poses and paths, and rev-vdW-DF2 gave the structures and the adsorbates' harmonic vibrations. r²SCAN+rVV10, optB88-vdW and RPBE are single points on those. optB88-vdW is close kin to rev-vdW-DF2, so their agreement shows little. RPBE has no dispersion, and can leave a molecule unbound on those structures, which acts as a false barrier to its landing, so its kinetics means little for bulky precursors.", "network": "The steps were listed by rule: the loss of each ligand, the scissions of small fragments, chosen transfers of H and of ligands, and the ways to volatile products. A step outside that list may be faster. A metal complex or silane that any of our cycles doses is taken only in the pose in which it lands, even where a step makes it on the face. Some have a form that is lower by 0.2 to about 2 eV, so such a step can be far too slow. No step here joins C* to C2*, which can matter. ", "rates": "Harmonic transition-state theory, on the adsorbates' own modes less a saddle's lowest, with those under 50 cm⁻¹ raised to that, and ideal gases with their full entropy. There's no tunnelling, and equivalent paths count once. Diffusion and a molecule's landing in its adsorbed state are assumed to have no barrier. An atom joins or leaves a solid, with no barrier, as a bare adatom. On a flat face a lone one usually lies well above the solid, so the last ligand may leave more easily at a real step or island. A metal atom can also do so with one of the face's O, as at a kink, and in a further run with one halogen. Either can give etching, which may or may not be real. Where DFT's layers of a compound film's own elements, or of Al or Zn, gather into islands, atoms also pass straight between those and the solids, which can speed etching as well as growth, though a step's values are a lone adatom's. Other atoms first have to leave theirs.", "simulation": "Our own mean-field rate equations, with 15 sites a nm² and nothing fitted to measurements, ran from the clean face for up to 100 cycles. Residues can go on building up for thousands, so even a growth that isn't marked as still changing may later fall, or stop. By-products never return, one with a metal, Si or B but no C or H leaves no faster than its vapour pressure in that functional allows (where it isn't also a reactant, and the calculated solids and 100 Pa of O2 can make it up; RPBE's is often many powers of ten above the others', and can give false etching), and the face keeps its structure. In a cycle, residues stay on top and block the face, and a solid that their chemical potentials favour is only noted. The precursor was also run by itself, on the steps that all its cycles on this face share, and once more with its metal's carbides, nitrides, oxides and phosphides free to grow and one atomic layer of the film within reach. Any carbon of its own can also become graphite, with no barrier, in a third such run, and in no other. In those three its own O, and its N except on a nitride, are crowded as its other fragments are. No other solid has a surface of its own, so the model can miss the growth of an oxide that ends a real window. The cycles ended sooner only where they repeated exactly, or were very slow to integrate. Any others are marked as still changing if their deposit varied by over 5% plus 0.005 atoms a nm² in the last 30, unless they swing. A swing's mean can depend on the time steps. Bare foreign adatoms that are under 1e-20 a site name no solid, unless the face also holds islands of them, or bare carbon chains. A gas whose solids weren't calculated is assumed to have another halide's vapour pressure: RuCl3 takes RuI3's. In rev-vdW-DF2 at 300 °C, 37 pairs of one metal's like chlorides, bromides and iodides, of which at least one was under 100 Pa, differed by a mean 0.8 powers of ten (6% of the free energy of vaporisation), and Mo's and Rh's fluorides by up to 4.", "crowding": "A fragment's binding weakens as in DFT's layers of it, or of one with the same two or more atoms other than H, and steeply beyond the densest, which a small cell can make too sharp for a large ligand. Any other, and NH3, is raised by the layer's spreading pressure times its van der Waals footprint, and if it's volatile by at most its binding. Any attraction in DFT's layers is left out, unless single atoms gather into islands. A gas with a calculated vapour pressure counts as volatile above 1e-4 Pa, a sharp switch that can itself start or stop the growth. Only this cycle's own layers lend their curves, so another cycle on this face may crowd the same fragment differently. A molecule that may lie on top of the layer takes almost no room, so one that evaporates slowly can pile up past a layer. A metal complex's saddle is raised as its reactants are, and any other by the mean of its two sides. There are no hydrogen bonds between unlike species, so NH3 and H2O are hindered too much. In 5678 of our rev-vdW-DF2 calculations of a fragment or a saddle in a layer of another, made after this rule was chosen, the mean rise was 0.52 eV, and 0.80 eV by this rule, whose mean error was 0.50 eV (77% of the rises' mean size). 40% of those layers were of O, CO, Cl or F, and 75% on pure metals. A full layer can jam, since a step's products need their whole size in it, which can give a false lack of growth. Growth can be very sensitive to those sizes: making one residue 7% smaller cut one cycle's a hundredfold, and giving fragments that differ only in H their own sizes, in place of one, moved some onsets by over 200 K, in several functionals alike. The model also assumes that H crowds only H, that bare metal atoms crowd only each other, that a co-reactant's own O, N, halogen, Si, B, Al or Zn species crowd only each other (but for O beside a halide or oxide precursor), and that all the rest crowd each other. In DFT's layers those groups do crowd each other. The assumption stands in for a real layer's defects and for reactions on top of it, so the groups' amounts can add up to more than a real face holds. One further run has a single group."}, "checks_against_measurements": ["This model missed our pass mark against published processes (70% of each outcome right, and temperatures within 50 K, better than guessing their median and 75% in order). So did an earlier version, whose cases guided its changes. It ran at its own doses, on flat faces, and is fitted to no case, but wasn't built blind to any. Growth counted, self-limited or not, at any temperature that the paper tried, unless one foreign solid stayed favoured. The figures are rev-vdW-DF2's. Its new cases are too few for a pass. Of 6 processes that grew the metal, it grew it in 3, but all of those are just old cases with one more dose. In 6 that grew an oxide or a nitride, it grew no metal, but nothing else either. For 7 precursors, its temperatures of decomposition were a mean 219 K from the published ones (42% of the absolute temperature; +162 K with its sign), or 120 K (23%; +40 K) if their carbon can become graphite, against 85 K for guessing their median. Many of the published ones are only upper bounds, and one is disputed. On the old cases, which are no test of the changes, it grew the metal in 19 of the 24 that did (RPBE in 4, and rev-vdW-DF2 in 2 if every adsorbate crowds every other), and wrongly in 3 of the 11 that didn't. It was off by 78 K (16%; +58 K) in 18 lowest reported temperatures of growth, against 47 K for guessing, and by 267 K (50%; +255 K) in 8 of decomposition, or 126 K (24%; +37 K) with graphite, against 86 K. Temperatures outside 50 to 650 °C count as those ends, and without graphite 9 of the 15 precursors didn't decompose below 650 °C. Most of the processes that grew the metal burn the ligands of Ru, Rh or Ir, and none confirms the model's growth from a chloride, or of a silicide or an aluminide.", "Against the tabulated enthalpies of 26 whole reactions of 12 precursors (halides, carbonyls and RuO₄), for each molecule of precursor, the mean absolute error was 1.57 eV (47% of the mean size) in rev-vdW-DF2, 1.59 (47%) in r²SCAN+rVV10, 1.94 (57%) in optB88-vdW and 1.76 (52%) in RPBE. Every one was too far uphill in every method, so the methods' spread doesn't show this error. VASP repeated three of them in all but RPBE, and was a further 0.05 to 0.36 eV uphill (2% to 13% of the error). In rev-vdW-DF2, 93 differences between them of over 0.3 eV (5.1 on average) were 15% off, and 95% had the right sign. So rev-vdW-DF2 missed our pass mark (0.5 eV and 15%). For 3 that burn two precursors' ligands, the mean absolute error was 5.53 eV (8.9% of the mean size) in rev-vdW-DF2, 4.46 (7.1%) in r²SCAN+rVV10, 5.67 (9.1%) in optB88-vdW and 4.88 (7.8%) in RPBE. So rev-vdW-DF2 missed our pass mark (the same).", "Against 15 barriers of small molecules on Ru, Rh, Ir and NiAl, derived from measurements (three are those of functionals that match molecular beams, one of them RPBE), the mean absolute error was 0.41 eV (46% of the mean size) in rev-vdW-DF2, 0.50 (55%) in r²SCAN+rVV10, 0.35 (39%) in optB88-vdW and 0.16 (18%) in RPBE. On average rev-vdW-DF2 put the 7 from the gas 0.56 eV (77%) too low, the 5 splittings on the surface 0.29 eV (31%) too low and the 3 recombinations 0.28 eV (22%) too high. In rev-vdW-DF2, 29 differences between them of over 0.2 eV (0.87 on average) were 58% off, and 86% had the right sign. So rev-vdW-DF2 missed our pass mark (0.2 eV and 25%, with differences under 50% off and 85% right in sign). RPBE met it. Trends between faces are barely tested. No measured case had a halogen, a precursor or a large ligand, or was on Mo or a silicide.", "Against 9 binding energies of H, O and small molecules on Ru, Rh and Ir, derived from measurements, the mean absolute error was 0.33 eV (29% of the mean size) in rev-vdW-DF2, 0.49 (43%) in r²SCAN+rVV10, 0.33 (29%) in optB88-vdW and 0.29 (25%) in RPBE. In rev-vdW-DF2, all of them were too strong. RPBE's error is mostly that of NH₃ and two alkanes, which it binds too weakly or not at all. In rev-vdW-DF2, 7 differences between them of over 0.2 eV (0.61 on average) were 25% off, and 100% had the right sign. So rev-vdW-DF2 missed our pass mark (0.2 eV and 25%, with differences under 50% off and 85% right in sign). Trends between faces are barely tested. No measured case had a halogen, a precursor or a large ligand, or was on Mo or a compound."], "this_network": {"fragments": 49, "steps": {"with a saddle": 70, "with no saddle on their lowest proposed path": 4, "with an estimated top": 6, "dropped, since a fragment of theirs falls apart by itself": 1}, "layers": 11}, "how_steps_are_given": "Each functional's list is the reaction energy and the barrier (electronic, in eV), and log10 of the rate constant per second at 200, 300 and 400 °C. All are for the bare face, and count from reactants that lie apart, so crowding changes them. A rate is the constant times each reactant's coverage, and a landing's is for one site at its dose's pressure. The bonds and the prefactor are rev-vdW-DF2's, and the prefactor goes with the electronic barrier at 300 °C. The lists of fastest steps rank only scissions, chosen transfers and desorption, and not additions or most other reverse steps, which may be faster.", "cycle": {"simulation": "rev-vdW-DF2's at 300 °C", "outcome": "unlimited growth", "its last cycle's balance for each Ru atom, to two figures, without traces but with side reactions, which an endless supply of gas can make huge": "RuCl2(CO)3(g) → Ru(s) + Cl2(g) + 3 CO(g)", "doubt": "For its gases to leave at 300 °C, the model's crowding has to weaken their binding: Cl2's by at least 3.2 eV. On a real face they may stay, or react in another way.", "route": "One closed route along that cycle's net flows, for one unit of Ru. Others run beside it, so its net reaction needn't be the balance. On balance this route takes up no CH3OH.", "net": {"reaction": "RuCl2(CO)3(g) → Ru(s) + Cl2(g) + 3 CO(g)", "electronic energy, and free energy at 200, 300 and 400 °C with each gas at 1 bar, in eV": {"rev-vdW-DF2": [3.95, 1.84, 1.44, 1.04], "r²SCAN+rVV10": [4.35, 2.24, 1.84, 1.45], "optB88-vdW": [3.96, 1.85, 1.45, 1.06], "RPBE": [3.87, 1.76, 1.36, 0.97]}, "agreement": "The functionals agree on the sign at 300 °C, where they differ by up to 0.48 eV, or 32% of its mean size.", "by_other_methods": {"about": "Enthalpy at 298 K, partly from measurement. The gases and the solid's free atoms are in each method, in Gaussians, with rev-vdW-DF2's vibrations. The atoms condense by their elements' measured enthalpies of sublimation (CRC Handbook, 2000), and a compound forms from its elements in rev-vdW-DF2. It has no spin–orbit coupling, whose lowering of a heavy atom would put deposition further downhill. No rate or simulation uses it. Against the tabulated enthalpies of 12 reductions of gaseous halides and oxides by H₂, the mean absolute error was 0.46 eV (20% of the mean size) in ωB97M-V, 0.55 (23%) in ωB97M(2) and 0.35 (15%) in CCSD(T). So ωB97M-V missed our pass mark (0.5 eV and 15%). On the 26 reactions by which the slabs' methods were checked, the mean absolute error was 0.72 eV (21% of the mean size) in ωB97M-V, 0.85 (25%) in ωB97M(2) and 0.32 (9.4%) in CCSD(T). On the 3 that burn ligands, the mean absolute error was 1.68 eV (2.7% of the mean size) in ωB97M-V, 1.68 (2.7%) in ωB97M(2) and 0.32 (2.1%) in CCSD(T) (on the 1 that gave a value). No scored case had Rh or Ir.", "enthalpy_at_25_°C_eV": {"CCSD(T)": 2.89, "ωB97M-V": 2.52, "ωB97M(2)": 3.29}}}, "doses": [{"dose": "[RuCl2(CO)3]2", "sum": "RuCl2(CO)3(g) → Ru(s) + Cl2(g) + 3 CO(g)", "steps": [{"step": "RuCl2(CO)3(g) → RuCl2(CO)3*", "rev-vdW-DF2": [-4.84, 0.0, 1.3, 2.9, 3.6], "r²SCAN+rVV10": [-5.38, 0.0, 0.2, 2.0, 3.1], "optB88-vdW": [-4.75, 0.0, 0.9, 2.5, 3.5], "RPBE": [-2.7, 0.0, 3.7, 3.7, 3.6]}, {"step": "RuCl2(CO)3* → RuCl2(CO)2* + CO*", "note": "In DFT further bonds parted beyond its top.", "rev-vdW-DF2": [-0.64, 0.2, 10.5, 10.9, 11.1], "r²SCAN+rVV10": [-0.75, 0.15, 11.0, 11.3, 11.5], "optB88-vdW": [-0.64, 0.2, 10.5, 10.9, 11.1], "RPBE": [-0.65, 0.19, 10.6, 11.0, 11.2], "bonds_at_the_saddle": "Ru–C 3.13 Å", "log10_prefactor": 12.7}, {"step": "RuCl2(CO)2* → RuCl2(CO)* + CO*", "rev-vdW-DF2": [0.32, 0.51, 8.2, 9.2, 9.8], "r²SCAN+rVV10": [0.33, 0.54, 7.9, 8.9, 9.6], "optB88-vdW": [0.36, 0.52, 8.2, 9.1, 9.8], "RPBE": [0.26, 0.52, 8.1, 9.1, 9.7], "bonds_at_the_saddle": "Ru–C 3.18 Å", "log10_prefactor": 13.7}, {"step": "RuCl2(CO)* → RuCl2* + CO*", "rev-vdW-DF2": [-0.4, 0.15, 11.1, 11.4, 11.7], "r²SCAN+rVV10": [-0.45, 0.12, 11.4, 11.7, 11.9], "optB88-vdW": [-0.48, 0.1, 11.7, 11.9, 12.1], "RPBE": [-0.68, 0.0, 12.7, 12.7, 12.8], "bonds_at_the_saddle": "Ru–C 2.41 Å", "log10_prefactor": 12.7}, {"step": "RuCl2* → RuCl* + Cl*", "rev-vdW-DF2": [-0.32, 0.3, 9.5, 10.0, 10.4], "r²SCAN+rVV10": [-0.29, 0.32, 9.3, 9.9, 10.3], "optB88-vdW": [-0.29, 0.33, 9.2, 9.8, 10.2], "RPBE": [-0.48, 0.38, 8.6, 9.3, 9.8], "bonds_at_the_saddle": "Ru–Cl 3.02 Å", "log10_prefactor": 12.7}, {"step": "RuCl* → Ru* + Cl*", "rev-vdW-DF2": [-0.14, 0.43, 7.8, 8.6, 9.1], "r²SCAN+rVV10": [-0.18, 0.39, 8.2, 8.9, 9.4], "optB88-vdW": [-0.07, 0.47, 7.3, 8.2, 8.8], "RPBE": [0.21, 0.77, 4.1, 5.5, 6.5], "bonds_at_the_saddle": "Ru–Cl 2.69 Å", "log10_prefactor": 12.3}, {"step": "CO* → CO(g)", "times": "3", "rev-vdW-DF2": [2.03, 2.03, -5.3, -1.7, 0.8], "r²SCAN+rVV10": [2.22, 2.22, -7.3, -3.4, -0.6], "optB88-vdW": [1.99, 1.99, -4.8, -1.3, 1.1], "RPBE": [1.65, 1.65, -1.2, 1.7, 3.7], "log10_prefactor": 16.2}, {"step": "2 Cl* → Cl2(g)", "note": "No minimum was found for Cl2*, whose pieces stand for it.", "rev-vdW-DF2": [5.22, 5.22, -38.9, -29.4, -22.7], "r²SCAN+rVV10": [5.78, 5.78, -44.9, -34.3, -26.9], "optB88-vdW": [5.14, 5.14, -38.1, -28.7, -22.1], "RPBE": [4.19, 4.19, -28.0, -20.4, -15.0], "log10_prefactor": 16.5}, {"step": "Ru* → Ru(s)", "reaction_energy_eV": {"rev-vdW-DF2": -1.34, "r²SCAN+rVV10": -1.37, "optB88-vdW": -1.26, "RPBE": -1.24}}]}]}, "competing_reactions": {"fastest_steps_of_each_reactant_and_ligand": {"RuCl2(CO)3*": [{"step": "RuCl2(CO)3* → RuCl(CO)3* + Cl*", "note": "In DFT further bonds parted beyond its top.", "rev-vdW-DF2": [-0.9, 0.03, 12.0, 12.1, 12.1], "r²SCAN+rVV10": [-1.03, 0.02, 12.1, 12.1, 12.1], "optB88-vdW": [-0.8, 0.03, 12.0, 12.0, 12.1], "RPBE": [-0.64, 0.01, 12.2, 12.2, 12.2], "bonds_at_the_saddle": "Ru–Cl 3.18 Å", "log10_prefactor": 12.3}, {"step": "RuCl2(CO)3* → RuCl2(CO)2* + CO*", "values": "as above"}, {"step": "RuCl2(CO)3* + H* → RuCl(CO)3* + HCl*", "note": "Its top isn't a converged saddle, but is held where a learned potential's was.", "rev-vdW-DF2": [1.11, -5.7, -2.4, -0.1], "r²SCAN+rVV10": [1.15, 1.88, -7.4, -3.8, -1.3], "optB88-vdW": [1.13, 1.66, -5.0, -1.8, 0.4], "RPBE": [1.14, 1.49, -3.2, -0.3, 1.7], "log10_prefactor": 12.8}, {"step": "RuCl2(CO)3* → RuCl2(CO)3(g)", "rev-vdW-DF2": [4.84, 4.84, -33.4, -24.5, -18.3], "r²SCAN+rVV10": [5.38, 5.38, -39.2, -29.3, -22.4], "optB88-vdW": [4.75, 4.75, -32.5, -23.7, -17.6], "RPBE": [2.7, 2.7, -10.6, -5.7, -2.3], "log10_prefactor": 18.0}], "CH3OH*": [{"step": "CH3OH* → CH3OH(g)", "rev-vdW-DF2": [0.76, 0.76, 8.6, 9.8, 10.7], "r²SCAN+rVV10": [0.92, 0.92, 6.9, 8.5, 9.5], "optB88-vdW": [0.78, 0.78, 8.4, 9.6, 10.5], "RPBE": [0.12, 0.12, 13.0, 13.1, 13.1], "log10_prefactor": 16.5}, {"step": "CH3OH* → CH3O* + H*", "rev-vdW-DF2": [-0.69, 0.74, 7.1, 8.1, 8.8], "r²SCAN+rVV10": [-0.77, 0.8, 6.4, 7.5, 8.3], "optB88-vdW": [-0.65, 0.78, 6.6, 7.7, 8.5], "RPBE": [-0.46, 0.84, 6.0, 7.2, 8.0], "bonds_at_the_saddle": "O–H 1.43 Å", "log10_prefactor": 14.6}, {"step": "CH3OH* → CH2OH* + H*", "rev-vdW-DF2": [-0.25, 0.66, 6.6, 7.5, 8.2], "r²SCAN+rVV10": [-0.35, 0.64, 6.7, 7.6, 8.3], "optB88-vdW": [-0.1, 0.77, 5.3, 6.5, 7.3], "RPBE": [0.07, 0.88, 4.2, 5.5, 6.5], "bonds_at_the_saddle": "C–H 1.50 Å", "log10_prefactor": 13.3}], "CO*": [{"step": "CO* → CO(g)", "values": "as above"}, {"step": "CO* → C* + O*", "rev-vdW-DF2": [-0.25, 2.03, -8.7, -5.1, -2.5], "r²SCAN+rVV10": [-0.44, 2.07, -9.1, -5.4, -2.8], "optB88-vdW": [-0.18, 2.13, -9.8, -5.9, -3.2], "RPBE": [0.21, 2.42, -12.9, -8.5, -5.4], "bonds_at_the_saddle": "C–O 1.77 Å", "log10_prefactor": 12.8}]}, "the_precursor_alone": {"about": "One dose and purge of the precursor on the clean face at 400 °C, in rev-vdW-DF2's simulation.", "gases_given_off_less_taken_up_per_nm2": {"CO(g)": 67, "RuCl2(CO)3(g)": -22, "Cl2(g)": 18, "[RuCl2(CO)3]2(g)": -0.29, "RuCl3(g)": 0.028}, "left_on_each_nm2": {"Cl*": 7.8}, "doubt": "For its gases to leave at 400 °C, the model's crowding has to weaken their binding: Cl2's by at least 2.9 eV. On a real face they may stay, or react in another way.", "one_of_its_routes": "RuCl2(CO)3(g) → Ru(s) + Cl2(g) + 3 CO(g)", "steps": [{"step": "RuCl2(CO)3(g) → RuCl2(CO)3*", "values": "as above"}, {"step": "RuCl2(CO)3* → RuCl2(CO)2* + CO*", "values": "as above"}, {"step": "RuCl2(CO)2* → RuCl2(CO)* + CO*", "values": "as above"}, {"step": "RuCl2(CO)* → RuCl2* + CO*", "values": "as above"}, {"step": "RuCl2* → RuCl* + Cl*", "values": "as above"}, {"step": "RuCl* → Ru* + Cl*", "values": "as above"}, {"step": "CO* → CO(g)", "times": "3", "values": "as above"}, {"step": "2 Cl* → Cl2(g)", "values": "as above"}, {"step": "Ru* → Ru(s)", "values": "as above"}]}, "by_thermodynamics": {"about": "Each reactant's most favourable overall reaction by itself or with the film, whatever its rate, among the calculated solids and this network's gases, by rev-vdW-DF2's free energy at 300 °C.", "[RuCl2(CO)3]2": {"reaction": "[RuCl2(CO)3]2(g) → 2 Ru(s) + 3 C(s) + 3 CO2(g) + 2 Cl2(g)", "electronic energy, and free energy at 200, 300 and 400 °C with each gas at 1 bar, in eV": {"rev-vdW-DF2": [2.17, -0.09, -0.54, -0.97], "r²SCAN+rVV10": [2.83, 0.57, 0.13, -0.3], "optB88-vdW": [2.59, 0.33, -0.11, -0.54], "RPBE": [2.49, 0.23, -0.21, -0.65]}, "agreement": "The functionals disagree on the sign at 300 °C, where they differ by up to 0.67 eV, or 271% of its mean size."}, "CH3OH": {"reaction": "CH3OH(g) → 1/4 CO2(g) + 3/4 CH4(g) + 1/2 H2O(g)", "electronic energy, and free energy at 200, 300 and 400 °C with each gas at 1 bar, in eV": {"rev-vdW-DF2": [-0.68, -0.99, -1.04, -1.09], "r²SCAN+rVV10": [-0.7, -1.01, -1.06, -1.11], "optB88-vdW": [-0.68, -0.99, -1.04, -1.1], "RPBE": [-0.78, -1.09, -1.15, -1.2]}, "agreement": "The functionals agree on the sign at 300 °C, where they differ by up to 0.11 eV, or 10% of its mean size."}}, "decomposition_in_the_gas": {"method": "Single points in Gaussian bases in our DFT code, on PBE0-D3(BJ) structures, for the single steps that a search with the learned potential OrbMol-v2 found likeliest. Saddles have transition-state theory's rates, and bonds that break without one a ceiling, from rejoining at every collision. The rates are for 10 Pa of the vapour in 100 Pa of N2, and are forward ones alone, so less is lost where the products rejoin. Surfaces, chains and routes of several steps aren't counted, and can be far faster. Against 5 measured rates of silanes' and aluminium alkyls' eliminations at high pressure, the rates were off by a mean factor of 18.1 in ωB97M-V, 19.8 in PBE0-D3(BJ) and 86.0 in r²SCAN-D4. As free-energy barriers, in ωB97M-V, 8 differences between them of over 0.2 eV (0.68 on average) were 29% off, and 100% had the right sign. So ωB97M-V missed our pass mark (tenfold, with differences under 50% off and 85% right in sign). No transition metal's rate was checked, nor the slowing at low pressure. These rates aren't in the simulation.", "[RuCl2(CO)3]2": {"fastest_at_400_°C": "Ru2Cl4(CO)6 → Ru2Cl4(CO)5 + CO", "doubts": ["Some of these results are doubtful; see the notes after them."], "log10 of a ceiling on the calculated channels' forward rate per second at 200, 300 and 400 °C": {"ωB97M-V": [6.9, 6.8, 6.8], "PBE0-D3(BJ)": [6.9, 6.8, 6.4], "r²SCAN-D4": [6.8, 6.8, 6.2], "ωB97M(2)": [6.9, 6.8, 6.8], "CCSD(T)": [6.9, 6.8, 6.8]}, "note": "The rate also counts the bridged molecule's own channels, which fade as it splits, so it can fall with temperature.", "notes_on_the_results": {"doubts": ["The splitting of Ru2Cl4(CO)6 isn't counted as decomposition. In ωB97M-V, under 0.1% of the formula units in 10 Pa are single RuCl2(CO)3 at 100 °C, and 6.03% at 400 °C. The total lacks their reactions with each other, and the oligomers' own channels, but for a neutral ligand's loss."]}}, "CH3OH": {"fastest_at_400_°C": "CH3OH → CH3 + OH", "log10 of a ceiling on the calculated channels' forward rate per second at 200, 300 and 400 °C": {"ωB97M-V": [-27.2, -20.1, -15.0], "PBE0-D3(BJ)": [-26.3, -19.3, -14.4], "r²SCAN-D4": [-24.5, -17.9, -13.2], "ωB97M(2)": [-27.5, -20.3, -15.2], "CCSD(T)": [-26.8, -19.7, -14.8]}}}}, "simulated_growth": {"about": "Simulated every 25 °C. Growth is the metal's atoms a nm² in the last cycle, and counts from 0.15. It's unlimited, as in chemical vapour deposition, if it's over 30 or if a dose of the precursor by itself still deposits over a quarter as much after 200 to 1,900 s of it, on the shared steps, which lack any traps or routes that this cycle's add. That deposit may then still be changing, by tenfold or more. What one reactant deposits otherwise is named at about that share, and etching is a net loss of the metal. Such rates assume an endless supply of gas. Self-limited growth needn't be saturated, since the cycle may clear the residues that stop a reactant by itself. A window is where growth is self-limited, the metal's share of the deposit is within 9 at.% of the film's, the precursor doesn't go on depositing with its residues, and no foreign solid is named. One is named only if it's favoured at the end of every dose (in unlimited growth, of the precursor's), among the elements and the incomplete set of compounds, nearly all binary, that were calculated. The face also has to hold over one atom a nm² of each of its foreign elements, even if only in whole ligands, so a solid may be favoured within a window too. Of several, the one that gains most for each of its atoms is named, though another may be more stable. All four functionals put every checked deposition from a halide, a carbonyl or RuO4 too far uphill, by about half of its enthalpy's mean size, so a lack of growth, or etching, may be false even where they agree.", "doubt": "The precursor's carbon has no sink in the model's main runs, so any that stays shuts the face, and limits the growth by assumption. A lack of deposition by the precursor alone, or a window's upper end, is therefore no sign that it's stable. In the other limit, if its carbon can also become graphite with no barrier, which may be too easy, the precursor alone first goes on depositing at 300 °C in rev-vdW-DF2. Only bare C atoms and chains become graphite, so any other fragments can jam the face, and delay that by over 100 K. RuCl3 (which is assumed to be as volatile as RuI3) leaves as fast as its vapour pressure in the model allows at 425 to 475 °C in rev-vdW-DF2; 375 to 550 °C in r²SCAN+rVV10; 425 to 525 °C in optB88-vdW. That rate is an upper bound, and the pressure can be several powers of ten off, so any etching, onset or end of growth there is unsure.", "rev-vdW-DF2": {"outcomes": {"50 to 275 °C": "no growth of Ru", "300 to 500 °C": "unlimited growth", "525 to 650 °C": "unlimited growth, with solid C favoured"}, "°C": [100, 150, 200, 250, 300, 350, 400], "Ru in a cycle": [0, 0, 0, 0.041, 0.38, 2.8, 18], "Ru from the precursor alone, with no sink for its carbon": [0, 0, 0, 0.019, 0.3, 2.7, 18], "Ru from the precursor alone, if its residues can form solids, and its carbon graphite, with no barrier": [0, 0, 0, 0.019, 0.3, 2.7, 18], "still_changing_in_the_last_cycle": "50 °C", "C left in broken ligands by its first dose": [0, 0, 0, 0, 0, 0, 0], "at_275_°C_where_the_cycles_give_no_growth": {"left_on_each_nm2": {"Cl*": 8.5}, "most_limiting_step": "2 Cl* → Cl2(g), in the dose and purge of [RuCl2(CO)3]2. Its barrier on the bare face is 5.22 eV. Made ten times faster both ways, it raises the growth a few cycles later from 0.15 to 0.4, the most of 6 tried that pile up no residue. Over the last 20 of 200 more cycles the mean growth is 0.4 with that haste, and 0.15 without."}}, "r²SCAN+rVV10": {"outcomes": {"50 to 325 °C": "no growth of Ru", "350 to 550 °C": "unlimited growth", "575 to 650 °C": "unlimited growth, with solid C favoured"}, "°C": [100, 150, 200, 250, 300, 350, 400], "Ru in a cycle": [0, 0, 0, 0, 0.025, 0.23, 1.4], "Ru from the precursor alone, with no sink for its carbon": [0, 0, 0, 0, 0.011, 0.17, 1.4], "Ru from the precursor alone, if its residues can form solids, and its carbon graphite, with no barrier": [0, 0, 0, 0, 0.011, 0.17, 1.4], "C left in broken ligands by its first dose": [0, 0, 0, 0, 0, 0, 0], "at_325_°C_where_the_cycles_give_no_growth": {"left_on_each_nm2": {"Cl*": 8.7}, "most_limiting_step": "2 Cl* → Cl2(g), in the dose and purge of [RuCl2(CO)3]2. Its barrier on the bare face is 5.78 eV. Made ten times faster both ways, it raises the growth a few cycles later from 0.092 to 0.26, the most of 6 tried that pile up no residue. Over the last 20 of 200 more cycles the mean growth is 0.26 with that haste, and 0.092 without."}}, "optB88-vdW": {"outcomes": {"50 to 275 °C": "no growth of Ru", "300 to 500 °C": "unlimited growth", "525 to 650 °C": "unlimited growth, with solid C favoured"}, "°C": [100, 150, 200, 250, 300, 350, 400], "Ru in a cycle": [0, 0, 0, 0.013, 0.18, 1.6, 12], "Ru from the precursor alone, with no sink for its carbon": [0, 0, 0, 0.0072, 0.14, 1.5, 12], "Ru from the precursor alone, if its residues can form solids, and its carbon graphite, with no barrier": [0, 0, 0, 0.0072, 0.14, 1.5, 12], "C left in broken ligands by its first dose": [0, 0, 0, 0, 0, 0, 0], "at_275_°C_where_the_cycles_give_no_growth": {"left_on_each_nm2": {"Cl*": 8.8}, "most_limiting_step": "2 Cl* → Cl2(g), in the dose and purge of [RuCl2(CO)3]2. Its barrier on the bare face is 5.14 eV. Made ten times faster both ways, it raises the growth a few cycles later from 0.058 to 0.2, the most of 6 tried that pile up no residue. Over the last 20 of 200 more cycles the mean growth is 0.2 with that haste, and 0.058 without."}}, "RPBE": {"outcomes": {"50 to 325 °C": "no growth of Ru", "350 to 650 °C": "unlimited growth"}, "°C": [100, 150, 200, 250, 300, 350, 400], "Ru in a cycle": [0, 0, 0, 0.0057, 0.04, 0.31, 1.9], "Ru from the precursor alone, with no sink for its carbon": [0, 0, 0, 0, 0.038, 0.3, 1.9], "Ru from the precursor alone, if its residues can form solids, and its carbon graphite, with no barrier": [0, 0, 0, 0, 0.038, 0.3, 1.9], "C left in broken ligands by its first dose": [0, 0, 0, 0, 0, 0, 0], "at_325_°C_where_the_cycles_give_no_growth": {"left_on_each_nm2": {"Cl*": 6.9}, "most_limiting_step": "2 Cl* → Cl2(g), in the dose and purge of [RuCl2(CO)3]2. Its barrier on the bare face is 4.19 eV. Made ten times faster both ways, it raises the growth a few cycles later from 0.11 to 0.46, the most of 11 tried that pile up no residue. Over the last 20 of 200 more cycles the mean growth is 0.46 with that haste, and 0.11 without."}}, "rev-vdW-DF2, if every adsorbate crowds every other": {"50 to 275 °C": "no growth of Ru", "300 to 600 °C": "unlimited growth", "625 to 650 °C": "unlimited growth, with solid C favoured"}, "rev-vdW-DF2, if a metal atom can join or leave the film with one halogen, as at a kink": {"50 to 275 °C": "no growth of Ru", "300 to 500 °C": "unlimited growth", "525 to 650 °C": "unlimited growth, with solid C favoured"}}, "one_simulated_cycle": {"about": "Cycle 60 of rev-vdW-DF2's simulation at 300 °C, on each nm². Only the largest amounts are given.", "doses": [{"dose": "[RuCl2(CO)3]2", "gases_given_off_less_taken_up": {"CO(g)": 1.1, "RuCl2(CO)3(g)": -0.38, "Cl2(g)": 0.3}, "left_after_its_purge": {"Cl*": 8.5}}, {"dose": "CH3OH", "gases_given_off_less_taken_up": {"Cl2(g)": 0.072}, "left_after_its_purge": {"Cl*": 8.3}}]}, "simulated_window_up_to_400_°C": {"rev-vdW-DF2": "none", "r²SCAN+rVV10": "none", "optB88-vdW": "none", "RPBE": "none", "agreement": "No functional has one.", "rev-vdW-DF2, if every adsorbate crowds every other": "none", "rev-vdW-DF2, if a metal atom can join or leave the film with one halogen, as at a kink": "none"}}